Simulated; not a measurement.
{"series": "A molecule breaks one of a surface atom's bonds (the etchant: HCl; the proton's relay: none; the surface: α-cristobalite SiO₂(101) with 4.9 NH₂ per nm²; the site: 1; the bond: to *O (a back bond); the atom's bonds to the solid: 3)", "what_changes": "the atom's end groups", "about": "These values are gathered from the members' own records, and the series may have further members that aren't given here. A pair of members is compared in the methods that have both. The methods disagree on it if two put it in opposite orders, each by more than any stated margin, and it's otherwise too close to tell if one is within that margin. Signs are counted likewise. A percentage is null where the mean size is within the margin. Agreement between methods doesn't show that they're right.", "quantities": [{"quantity": "the barrier from the lowest earlier minimum on the surface to the saddle, in eV", "methods_and_checks": [{"for": ["(NH₂)"], "about": "Plane-wave PAW DFT on slabs in VASP 6.6.1, with no zero-point terms. A learned potential proposed the structures, r²SCAN+rVV10 converged them, and any other method is a single point on those. Where 17 saddles from the same search were set against experiments, mostly for small molecules on silicon and metals, r²SCAN+rVV10's energy from the gas was off by 0.38 eV on average (70% of their mean size), and too low in 16. Against seven measured activation energies of eliminations from silanes, halodisilanes and germanes in the gas, r²SCAN+rVV10 with zero-point terms was off by 0.18 eV on average (8%), and missed our mark on the changes between like reactions (0.28 eV off, or about 100% of their mean size). On those molecules ωB97M-V (7%) and CCSD(T) (5%) met our marks. The highest step of one atom's removal didn't predict the measured activation energies of eight whole etches of Si and SiO₂, and missed our mark. Three of those, all by halogens or their atoms, had a stage for which no path to a stable product was found, and the other five were off by 0.8 eV on average (about 80%). These checks, and any counts of repeated searches, are from calculations in our DFT code, another code. The quickest 26 of 28 steps that were searched afresh in both codes had the same sort of outcome, though in one a search found only a part of the path. Their r²SCAN+rVV10 barriers and other energies differed by a mean 0.018 eV (under 2%), and by at most 0.05 eV but for two reaction energies (0.13 and 0.28 eV), whose searches probably found different products. The other 2 weren't compared. RPBE has no dispersion term, so can put a state that dispersion binds, as it does a large adsorbed molecule, far too high. The methods' agreement is therefore also counted without it."}, {"for": ["F"], "about": "Plane-wave PAW DFT on slabs in VASP 6.6.1, with no zero-point terms. A learned potential proposed the structures, r²SCAN+rVV10 converged them, and any other method is a single point on those. Where 17 saddles from the same search were set against experiments, mostly for small molecules on silicon and metals, r²SCAN+rVV10's energy from the gas was off by 0.38 eV on average (70% of their mean size), and too low in 16. Against seven measured activation energies of eliminations from silanes, halodisilanes and germanes in the gas, r²SCAN+rVV10 with zero-point terms was off by 0.18 eV on average (8%), and missed our mark on the changes between like reactions (0.28 eV off, or about 100% of their mean size). On those molecules ωB97M-V (7%) and CCSD(T) (5%) met our marks. The highest step of one atom's removal didn't predict the measured activation energies of eight whole etches of Si and SiO₂, and missed our mark. Three of those, all by halogens or their atoms, had a stage for which no path to a stable product was found, and the other five were off by 0.8 eV on average (about 80%). These checks, and any counts of repeated searches, are from calculations in our DFT code, another code. The quickest 26 of 28 steps that were searched afresh in both codes had the same sort of outcome, though in one a search found only a part of the path. Their r²SCAN+rVV10 barriers and other energies differed by a mean 0.018 eV (under 2%), and by at most 0.05 eV but for two reaction energies (0.13 and 0.28 eV), whose searches probably found different products. The other 2 weren't compared. RPBE has no dispersion term, so can put a state that dispersion binds, as it does a large adsorbed molecule, far too high. The methods' agreement is therefore also counted without it. A value “on a cluster” is a hybrid's on the slab, corrected to the named method on a cluster that is cut from it, and so isn't independent of that hybrid's."}], "members": [{"note": "Its own record lists a doubt. Its path starts with one bond already parted, for which no saddle was located. In its adsorbed state a proton is shared or has passed to a base. The acid gives its proton to the NH₂ on the reacting atom itself as it adsorbs, and that group delivers it at the saddle.", "r²SCAN+rVV10": 1.52, "HSE06-D3(BJ)": 1.57, "rev-vdW-DF2": 1.4, "RPBE": 1.59}, {"note": "Its own record lists a doubt. In its adsorbed complex a proton is shared or has passed to a base.", "r²SCAN+rVV10": 1.75, "CCSD(T) on a cluster": 1.8, "HSE06-D3(BJ)": 1.81, "rev-vdW-DF2": 1.63, "RPBE": 1.78, "ωB97M-V on a cluster": 1.69}]}, {"quantity": "the largest rise on the whole way from the reactants to the products, any desorption included, in eV", "methods_and_checks": [{"for": ["(NH₂)"], "about": "Plane-wave PAW DFT on slabs in VASP 6.6.1, with no zero-point terms. A learned potential proposed the structures, r²SCAN+rVV10 converged them, and any other method is a single point on those. Where 17 saddles from the same search were set against experiments, mostly for small molecules on silicon and metals, r²SCAN+rVV10's energy from the gas was off by 0.38 eV on average (70% of their mean size), and too low in 16. Against seven measured activation energies of eliminations from silanes, halodisilanes and germanes in the gas, r²SCAN+rVV10 with zero-point terms was off by 0.18 eV on average (8%), and missed our mark on the changes between like reactions (0.28 eV off, or about 100% of their mean size). On those molecules ωB97M-V (7%) and CCSD(T) (5%) met our marks. The highest step of one atom's removal didn't predict the measured activation energies of eight whole etches of Si and SiO₂, and missed our mark. Three of those, all by halogens or their atoms, had a stage for which no path to a stable product was found, and the other five were off by 0.8 eV on average (about 80%). These checks, and any counts of repeated searches, are from calculations in our DFT code, another code. The quickest 26 of 28 steps that were searched afresh in both codes had the same sort of outcome, though in one a search found only a part of the path. Their r²SCAN+rVV10 barriers and other energies differed by a mean 0.018 eV (under 2%), and by at most 0.05 eV but for two reaction energies (0.13 and 0.28 eV), whose searches probably found different products. The other 2 weren't compared. RPBE has no dispersion term, so can put a state that dispersion binds, as it does a large adsorbed molecule, far too high. The methods' agreement is therefore also counted without it."}, {"for": ["F"], "about": "Plane-wave PAW DFT on slabs in VASP 6.6.1, with no zero-point terms. A learned potential proposed the structures, r²SCAN+rVV10 converged them, and any other method is a single point on those. Where 17 saddles from the same search were set against experiments, mostly for small molecules on silicon and metals, r²SCAN+rVV10's energy from the gas was off by 0.38 eV on average (70% of their mean size), and too low in 16. Against seven measured activation energies of eliminations from silanes, halodisilanes and germanes in the gas, r²SCAN+rVV10 with zero-point terms was off by 0.18 eV on average (8%), and missed our mark on the changes between like reactions (0.28 eV off, or about 100% of their mean size). On those molecules ωB97M-V (7%) and CCSD(T) (5%) met our marks. The highest step of one atom's removal didn't predict the measured activation energies of eight whole etches of Si and SiO₂, and missed our mark. Three of those, all by halogens or their atoms, had a stage for which no path to a stable product was found, and the other five were off by 0.8 eV on average (about 80%). These checks, and any counts of repeated searches, are from calculations in our DFT code, another code. The quickest 26 of 28 steps that were searched afresh in both codes had the same sort of outcome, though in one a search found only a part of the path. Their r²SCAN+rVV10 barriers and other energies differed by a mean 0.018 eV (under 2%), and by at most 0.05 eV but for two reaction energies (0.13 and 0.28 eV), whose searches probably found different products. The other 2 weren't compared. RPBE has no dispersion term, so can put a state that dispersion binds, as it does a large adsorbed molecule, far too high. The methods' agreement is therefore also counted without it. A value “on a cluster” is a hybrid's on the slab, corrected to the named method on a cluster that is cut from it, and so isn't independent of that hybrid's."}], "members": [{"note": "Its own record lists a doubt. Its path starts with one bond already parted, for which no saddle was located. In its adsorbed state a proton is shared or has passed to a base. The acid gives its proton to the NH₂ on the reacting atom itself as it adsorbs, and that group delivers it at the saddle.", "r²SCAN+rVV10": 1.52, "HSE06-D3(BJ)": 1.57, "rev-vdW-DF2": 1.4, "RPBE": 1.59}, {"note": "Its own record lists a doubt. In its adsorbed complex a proton is shared or has passed to a base.", "r²SCAN+rVV10": 1.75, "CCSD(T) on a cluster": 1.8, "HSE06-D3(BJ)": 1.81, "rev-vdW-DF2": 1.63, "RPBE": 1.78, "ωB97M-V on a cluster": 1.69}]}, {"quantity": "the saddle's energy from the gas, in eV", "methods_and_checks": [{"for": ["(NH₂)"], "about": "Plane-wave PAW DFT on slabs in VASP 6.6.1, with no zero-point terms. A learned potential proposed the structures, r²SCAN+rVV10 converged them, and any other method is a single point on those. Where 17 saddles from the same search were set against experiments, mostly for small molecules on silicon and metals, r²SCAN+rVV10's energy from the gas was off by 0.38 eV on average (70% of their mean size), and too low in 16. Against seven measured activation energies of eliminations from silanes, halodisilanes and germanes in the gas, r²SCAN+rVV10 with zero-point terms was off by 0.18 eV on average (8%), and missed our mark on the changes between like reactions (0.28 eV off, or about 100% of their mean size). On those molecules ωB97M-V (7%) and CCSD(T) (5%) met our marks. The highest step of one atom's removal didn't predict the measured activation energies of eight whole etches of Si and SiO₂, and missed our mark. Three of those, all by halogens or their atoms, had a stage for which no path to a stable product was found, and the other five were off by 0.8 eV on average (about 80%). These checks, and any counts of repeated searches, are from calculations in our DFT code, another code. The quickest 26 of 28 steps that were searched afresh in both codes had the same sort of outcome, though in one a search found only a part of the path. Their r²SCAN+rVV10 barriers and other energies differed by a mean 0.018 eV (under 2%), and by at most 0.05 eV but for two reaction energies (0.13 and 0.28 eV), whose searches probably found different products. The other 2 weren't compared. RPBE has no dispersion term, so can put a state that dispersion binds, as it does a large adsorbed molecule, far too high. The methods' agreement is therefore also counted without it."}, {"for": ["F"], "about": "Plane-wave PAW DFT on slabs in VASP 6.6.1, with no zero-point terms. A learned potential proposed the structures, r²SCAN+rVV10 converged them, and any other method is a single point on those. Where 17 saddles from the same search were set against experiments, mostly for small molecules on silicon and metals, r²SCAN+rVV10's energy from the gas was off by 0.38 eV on average (70% of their mean size), and too low in 16. Against seven measured activation energies of eliminations from silanes, halodisilanes and germanes in the gas, r²SCAN+rVV10 with zero-point terms was off by 0.18 eV on average (8%), and missed our mark on the changes between like reactions (0.28 eV off, or about 100% of their mean size). On those molecules ωB97M-V (7%) and CCSD(T) (5%) met our marks. The highest step of one atom's removal didn't predict the measured activation energies of eight whole etches of Si and SiO₂, and missed our mark. Three of those, all by halogens or their atoms, had a stage for which no path to a stable product was found, and the other five were off by 0.8 eV on average (about 80%). These checks, and any counts of repeated searches, are from calculations in our DFT code, another code. The quickest 26 of 28 steps that were searched afresh in both codes had the same sort of outcome, though in one a search found only a part of the path. Their r²SCAN+rVV10 barriers and other energies differed by a mean 0.018 eV (under 2%), and by at most 0.05 eV but for two reaction energies (0.13 and 0.28 eV), whose searches probably found different products. The other 2 weren't compared. RPBE has no dispersion term, so can put a state that dispersion binds, as it does a large adsorbed molecule, far too high. The methods' agreement is therefore also counted without it. A value “on a cluster” is a hybrid's on the slab, corrected to the named method on a cluster that is cut from it, and so isn't independent of that hybrid's."}], "members": [{"note": "Its own record lists a doubt. Its path starts with one bond already parted, for which no saddle was located. In its adsorbed state a proton is shared or has passed to a base. The acid gives its proton to the NH₂ on the reacting atom itself as it adsorbs, and that group delivers it at the saddle.", "r²SCAN+rVV10": 0.75, "HSE06-D3(BJ)": 0.8, "rev-vdW-DF2": 0.7, "RPBE": 1.23}, {"note": "Its own record lists a doubt. In its adsorbed complex a proton is shared or has passed to a base.", "r²SCAN+rVV10": 1.03, "CCSD(T) on a cluster": 1.27, "HSE06-D3(BJ)": 1.1, "rev-vdW-DF2": 0.99, "RPBE": 1.48, "ωB97M-V on a cluster": 1.11}]}, {"quantity": "the adsorption energy, in eV", "methods_and_checks": [{"for": ["(NH₂)"], "about": "Plane-wave PAW DFT on slabs in VASP 6.6.1, with no zero-point terms. A learned potential proposed the structures, r²SCAN+rVV10 converged them, and any other method is a single point on those. Where 17 saddles from the same search were set against experiments, mostly for small molecules on silicon and metals, r²SCAN+rVV10's energy from the gas was off by 0.38 eV on average (70% of their mean size), and too low in 16. Against seven measured activation energies of eliminations from silanes, halodisilanes and germanes in the gas, r²SCAN+rVV10 with zero-point terms was off by 0.18 eV on average (8%), and missed our mark on the changes between like reactions (0.28 eV off, or about 100% of their mean size). On those molecules ωB97M-V (7%) and CCSD(T) (5%) met our marks. The highest step of one atom's removal didn't predict the measured activation energies of eight whole etches of Si and SiO₂, and missed our mark. Three of those, all by halogens or their atoms, had a stage for which no path to a stable product was found, and the other five were off by 0.8 eV on average (about 80%). These checks, and any counts of repeated searches, are from calculations in our DFT code, another code. The quickest 26 of 28 steps that were searched afresh in both codes had the same sort of outcome, though in one a search found only a part of the path. Their r²SCAN+rVV10 barriers and other energies differed by a mean 0.018 eV (under 2%), and by at most 0.05 eV but for two reaction energies (0.13 and 0.28 eV), whose searches probably found different products. The other 2 weren't compared. RPBE has no dispersion term, so can put a state that dispersion binds, as it does a large adsorbed molecule, far too high. The methods' agreement is therefore also counted without it."}, {"for": ["F"], "about": "Plane-wave PAW DFT on slabs in VASP 6.6.1, with no zero-point terms. A learned potential proposed the structures, r²SCAN+rVV10 converged them, and any other method is a single point on those. Where 17 saddles from the same search were set against experiments, mostly for small molecules on silicon and metals, r²SCAN+rVV10's energy from the gas was off by 0.38 eV on average (70% of their mean size), and too low in 16. Against seven measured activation energies of eliminations from silanes, halodisilanes and germanes in the gas, r²SCAN+rVV10 with zero-point terms was off by 0.18 eV on average (8%), and missed our mark on the changes between like reactions (0.28 eV off, or about 100% of their mean size). On those molecules ωB97M-V (7%) and CCSD(T) (5%) met our marks. The highest step of one atom's removal didn't predict the measured activation energies of eight whole etches of Si and SiO₂, and missed our mark. Three of those, all by halogens or their atoms, had a stage for which no path to a stable product was found, and the other five were off by 0.8 eV on average (about 80%). These checks, and any counts of repeated searches, are from calculations in our DFT code, another code. The quickest 26 of 28 steps that were searched afresh in both codes had the same sort of outcome, though in one a search found only a part of the path. Their r²SCAN+rVV10 barriers and other energies differed by a mean 0.018 eV (under 2%), and by at most 0.05 eV but for two reaction energies (0.13 and 0.28 eV), whose searches probably found different products. The other 2 weren't compared. RPBE has no dispersion term, so can put a state that dispersion binds, as it does a large adsorbed molecule, far too high. The methods' agreement is therefore also counted without it. A value “on a cluster” is a hybrid's on the slab, corrected to the named method on a cluster that is cut from it, and so isn't independent of that hybrid's."}], "members": [{"note": "Its own record lists a doubt. Its path starts with one bond already parted, for which no saddle was located. In its adsorbed state a proton is shared or has passed to a base.", "r²SCAN+rVV10": -0.78, "HSE06-D3(BJ)": -0.77, "rev-vdW-DF2": -0.7, "RPBE": -0.35}, {"note": "Its own record lists a doubt. In its adsorbed complex a proton is shared or has passed to a base.", "r²SCAN+rVV10": -0.72, "CCSD(T) on a cluster": -0.53, "HSE06-D3(BJ)": -0.72, "rev-vdW-DF2": -0.64, "RPBE": -0.3, "ωB97M-V on a cluster": -0.58}]}, {"quantity": "the reaction energy, in eV", "methods_and_checks": [{"for": ["(NH₂)"], "about": "Plane-wave PAW DFT on slabs in VASP 6.6.1, with no zero-point terms. A learned potential proposed the structures, r²SCAN+rVV10 converged them, and any other method is a single point on those. Where 17 saddles from the same search were set against experiments, mostly for small molecules on silicon and metals, r²SCAN+rVV10's energy from the gas was off by 0.38 eV on average (70% of their mean size), and too low in 16. Against seven measured activation energies of eliminations from silanes, halodisilanes and germanes in the gas, r²SCAN+rVV10 with zero-point terms was off by 0.18 eV on average (8%), and missed our mark on the changes between like reactions (0.28 eV off, or about 100% of their mean size). On those molecules ωB97M-V (7%) and CCSD(T) (5%) met our marks. The highest step of one atom's removal didn't predict the measured activation energies of eight whole etches of Si and SiO₂, and missed our mark. Three of those, all by halogens or their atoms, had a stage for which no path to a stable product was found, and the other five were off by 0.8 eV on average (about 80%). These checks, and any counts of repeated searches, are from calculations in our DFT code, another code. The quickest 26 of 28 steps that were searched afresh in both codes had the same sort of outcome, though in one a search found only a part of the path. Their r²SCAN+rVV10 barriers and other energies differed by a mean 0.018 eV (under 2%), and by at most 0.05 eV but for two reaction energies (0.13 and 0.28 eV), whose searches probably found different products. The other 2 weren't compared. RPBE has no dispersion term, so can put a state that dispersion binds, as it does a large adsorbed molecule, far too high. The methods' agreement is therefore also counted without it."}, {"for": ["F"], "about": "Plane-wave PAW DFT on slabs in VASP 6.6.1, with no zero-point terms. A learned potential proposed the structures, r²SCAN+rVV10 converged them, and any other method is a single point on those. Where 17 saddles from the same search were set against experiments, mostly for small molecules on silicon and metals, r²SCAN+rVV10's energy from the gas was off by 0.38 eV on average (70% of their mean size), and too low in 16. Against seven measured activation energies of eliminations from silanes, halodisilanes and germanes in the gas, r²SCAN+rVV10 with zero-point terms was off by 0.18 eV on average (8%), and missed our mark on the changes between like reactions (0.28 eV off, or about 100% of their mean size). On those molecules ωB97M-V (7%) and CCSD(T) (5%) met our marks. The highest step of one atom's removal didn't predict the measured activation energies of eight whole etches of Si and SiO₂, and missed our mark. Three of those, all by halogens or their atoms, had a stage for which no path to a stable product was found, and the other five were off by 0.8 eV on average (about 80%). These checks, and any counts of repeated searches, are from calculations in our DFT code, another code. The quickest 26 of 28 steps that were searched afresh in both codes had the same sort of outcome, though in one a search found only a part of the path. Their r²SCAN+rVV10 barriers and other energies differed by a mean 0.018 eV (under 2%), and by at most 0.05 eV but for two reaction energies (0.13 and 0.28 eV), whose searches probably found different products. The other 2 weren't compared. RPBE has no dispersion term, so can put a state that dispersion binds, as it does a large adsorbed molecule, far too high. The methods' agreement is therefore also counted without it. A value “on a cluster” is a hybrid's on the slab, corrected to the named method on a cluster that is cut from it, and so isn't independent of that hybrid's."}], "members": [{"note": "Its own record lists a doubt. In its adsorbed state a proton is shared or has passed to a base.", "r²SCAN+rVV10": -0.01, "HSE06-D3(BJ)": 0.03, "rev-vdW-DF2": 0.05, "RPBE": 0.54}, {"note": "Its own record lists a doubt. In its adsorbed complex a proton is shared or has passed to a base. It's to the lowest product found, which is at another bond or site than the path. The path's own is +0.63 eV in r²SCAN+rVV10.", "r²SCAN+rVV10": 0.07, "HSE06-D3(BJ)": 0.09, "rev-vdW-DF2": 0.09, "RPBE": 0.53}]}]}